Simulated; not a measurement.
{"formula": "Li3HoEr2Se6", "space_group": "C2/m", "property": "Bader charges", "method": {"name": "r²SCAN, with Bader's analysis of the density", "program": "our DFT code", "known_error": "In our tests on ten compounds of lanthanides with 4f in the core, our DFT code's charge on the lanthanide was 0.03 to 0.08 e higher than VASP's, and no other element's differed by more."}, "notes": ["A Bader charge is not an oxidation state: in a salt it's usually smaller, and in an alloy it also counts how the atoms share the space.", "Our own script averages the atoms' charges, and gives any maximum of the density on a bond between two like atoms of a non-metal or metalloid to those atoms.", "The remaining notes are on the crystal's structure and ground state.", "Ho and Er are calculated as trivalent, with their 4f electrons held in the core, so those moments and levels are left out. Their PAW files are pslibrary's, regenerated with an added f projector that was set by agreement with VASP.", "The gap in r²SCAN is usually too narrow, but the 4f levels that are left out, above all Pr's and Tb's, can really lie inside a wide gap, and make the real one narrower still."], "values": {"mean_charges_e": {"Li": 0.91, "Ho": 1.89, "Er": 1.9, "Se": -1.4}, "mean_basin_volumes_Å3": {"Li": 4.1, "Ho": 15.7, "Er": 15.3, "Se": 35.7}}, "structure": {"cell": {"a": 6.97, "b": 12.071, "c": 6.881, "beta": 109.73}, "sites": [["Li", "2a", 0, 0, 0], ["Li", "4g", 0, 0.3336, 0], ["Ho", "2d", 0, 0.5, 0.5], ["Er", "4h", 0, 0.1667, 0.5], ["Se", "4i", 0.2488, 0, 0.7498], ["Se", "8j", 0.2495, 0.1672, 0.2503]], "relaxed_in": "r²SCAN", "starting_structure": "a calculated one from the Alexandria database"}, "ground_state": {"method": "r²SCAN", "program": "our DFT code", "energy_above_hull_meV_per_atom": 0, "magnetic_order_without_4f_moments": "none"}, "run_times": {"this_property": ["Our DFT code, r²SCAN single point with Bader charges (12 atoms, 135 k-points): 18 s on 4 vCPUs (AMD EPYC)."]}}